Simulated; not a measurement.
{"material": "amorphous Zr₀.₇Y₀.₃O₁.₈₅ on GaN", "family": "amorphous insulators on GaN and silicon carbide", "design": {"channel": "GaN", "host": "Zr", "guest": "Y", "share": 0.3, "nitrogen": 0}, "what": "one cell of amorphous Zr₀.₇Y₀.₃O₁.₈₅", "formula": "Y10Zr24O63", "method": "Quenched from the melt with the learned potential PET-MAD, which also gave the vibrations, and relaxed with its cell in r²SCAN (our DFT code). The gap with vibrations is from one snapshot, so its difference from the gap at rest is noisy. A gap is at Γ. It passes over one filled level for every 20 anions, and up to as many empty ones that are spread over fewer than ten atoms. The optical permittivity is from r²SCAN in VASP.", "check_against_measurements": {"summary": "Barriers for holes were compared with 18 photoemission values from three groups, mostly of simple oxides on GaN. A change of insulator within one group's values was 0.63 eV off, against 1.03 eV for predicting no change, but among the metal oxides alone it was hardly better than predicting no change. Barriers for electrons failed the same check (1.6 eV off, no better than no change), and oxynitrides, the interface's own dipole and the other properties are unchecked.", "properties": {"barrier for holes": {"bar": "missed, with an error in a change of 0.63 eV, where 0.5 was allowed and predicting no change gives 1.03", "least_change_taken_as_resolved": "0.65 eV"}}, "failed": {"barrier for electrons": "an error in a change of 1.63 eV, against a bar of 0.50 and 1.60 for predicting no change"}}, "known_limit": "Against 12 measured cases on GaN and SiC, ten of this method's conduction edges were within about 0.8 eV, as often high as low. MgO's was about 3 eV too low, and that of an oxide of Al and Ti 1.5 eV too high. So a change in the barrier for electrons between insulators was no better than predicting none.", "caveats": ["By our own rule, a cell is partly crystallised if its cations' strongest Bragg peak is over half a perfect crystal's. Glassy ones have 0.15 to 0.4 of it, and some lie between.", "The hybrid's gaps of these glasses can miss those of real films by about 2 eV either way. Silica's is 9.9 eV against a measured 8.9 (Afanas'ev and Stesmans, 2000), and MgO's barriers on GaN are 2.3 eV for holes and 0.1 for electrons, against a measured 1.2 and 2.8 (Supardan and colleagues, 2019)."], "quench_ps": 13.8, "partly_crystallised": false, "density_g_cm3": 5.127, "optical_permittivity_zz": 4.25, "gap_ev": {"r2scan": 4.289, "hse06": 5.359, "dielectric_dependent_pbe0": 5.983, "dielectric_dependent_pbe0_with_vibrations": 5.649}, "cations": {"Y": {"anions_around": 6.6, "median_bond_angstrom": 2.293}, "Zr": {"anions_around": 6.458, "median_bond_angstrom": 2.117}}, "largest_force_left_ev_angstrom": 0.034, "structure_from_learned_potential": {"lattice_angstrom": [[10.988, 0.0, 0.0], [0.0, 10.988, 0.0], [0.0, 0.0, 10.988]], "sites_fractional": [["O", 0.5013, 0.6439, 0.7396], ["O", 0.1596, 0.272, 0.1112], ["O", 0.6997, 0.7027, 0.8632], ["O", 0.4972, 0.6828, 0.1184], ["Y", 0.0461, 0.1703, 0.5015], ["O", 0.6856, 0.252, 0.0992], ["O", 0.3599, 0.1554, 0.3744], ["Y", 0.7017, 0.646, 0.3823], ["Zr", 0.3938, 0.5789, 0.3371], ["O", 0.1171, 0.3311, 0.3862], ["O", 0.9104, 0.894, 0.708], ["Y", 0.0578, 0.37, 0.9707], ["O", 0.5674, 0.4849, 0.3548], ["O", 0.6155, 0.2017, 0.5814], ["O", 0.8679, 0.6167, 0.7025], ["Y", 0.7566, 0.1159, 0.2505], ["O", 0.5135, 0.2941, 0.8871], ["O", 0.0843, 0.7241, 0.7362], ["Zr", 0.0442, 0.9032, 0.3541], ["Zr", 0.9774, 0.6734, 0.5669], ["O", 0.4028, 0.0858, 0.8728], ["O", 0.3233, 0.8074, 0.6992], ["Zr", 0.3663, 0.2474, 0.9922], ["O", 0.651, 0.4949, 0.0609], ["Zr", 0.5142, 0.8334, 0.7255], ["Zr", 0.9516, 0.3896, 0.3261], ["Zr", 0.097, 0.9247, 0.68], ["O", 0.2945, 0.6364, 0.4754], ["Y", 0.8978, 0.7454, 0.8481], ["O", 0.857, 0.2958, 0.4627], ["O", 0.2308, 0.7623, 0.9661], ["O", 0.9269, 0.2378, 0.2314], ["O", 0.5661, 0.445, 0.6127], ["Y", 0.8731, 0.0669, 0.833], ["Zr", 0.2065, 0.4519, 0.5258], ["Zr", 0.6812, 0.5929, 0.6852], ["Zr", 0.241, 0.6446, 0.819], ["O", 0.4015, 0.9124, 0.1211], ["Zr", 0.5555, 0.1386, 0.7503], ["O", 0.3715, 0.1483, 0.1356], ["O", 0.0004, 0.4869, 0.1624], ["Zr", 0.3034, 0.0152, 0.2495], ["Zr", 0.6768, 0.3562, 0.4863], ["Zr", 0.5942, 0.3804, 0.2016], ["Zr", 0.2384, 0.1634, 0.7272], ["O", 0.0394, 0.5304, 0.4785], ["O", 0.9227, 0.9965, 0.2122], ["O", 0.7844, 0.4697, 0.2732], ["O", 0.1009, 0.8139, 0.5186], ["O", 0.4733, 0.8218, 0.9036], ["O", 0.3898, 0.5328, 0.9052], ["O", 0.1304, 0.5497, 0.9302], ["O", 0.4493, 0.9441, 0.349], ["O", 0.6296, 0.478, 0.8304], ["O", 0.8609, 0.762, 0.4579], ["Zr", 0.3115, 0.9267, 0.9567], ["Y", 0.7721, 0.9222, 0.5574], ["O", 0.4701, 0.99, 0.6041], ["O", 0.6164, 0.2467, 0.3402], ["Zr", 0.7044, 0.3415, 0.9346], ["O", 0.6472, 0.7598, 0.5969], ["O", 0.8817, 0.9162, 0.9627], ["O", 0.9411, 0.0048, 0.4735], ["O", 0.7409, 0.706, 0.192], ["O", 0.0226, 0.1086, 0.7038], ["O", 0.1895, 0.9928, 0.824], ["O", 0.1623, 0.2941, 0.6183], ["O", 0.3477, 0.4146, 0.4215], ["O", 0.9266, 0.6874, 0.0337], ["O", 0.1831, 0.0006, 0.0828], ["O", 0.2232, 0.8585, 0.3189], ["O", 0.6875, 0.9416, 0.1597], ["O", 0.6772, 0.0157, 0.4084], ["O", 0.279, 0.5028, 0.6926], ["O", 0.1269, 0.0791, 0.3099], ["O", 0.4283, 0.3727, 0.1361], ["Y", 0.2803, 0.3064, 0.268], ["Zr", 0.5421, 0.6362, 0.9465], ["O", 0.5157, 0.7254, 0.3609], ["O", 0.2602, 0.5518, 0.2218], ["O", 0.7592, 0.5221, 0.5228], ["Zr", 0.8531, 0.8462, 0.1276], ["O", 0.0014, 0.7752, 0.2306], ["Zr", 0.5412, 0.8353, 0.2072], ["Zr", 0.8301, 0.5501, 0.1069], ["Zr", 0.4465, 0.4314, 0.751], ["Y", 0.1298, 0.6542, 0.1157], ["O", 0.401, 0.2485, 0.687], ["O", 0.7245, 0.2039, 0.816], ["O", 0.862, 0.4329, 0.9587], ["O", 0.2047, 0.0338, 0.5741], ["Y", 0.3191, 0.8345, 0.4953], ["O", 0.965, 0.1794, 0.9733], ["O", 0.6559, 0.9792, 0.7455], ["Zr", 0.0471, 0.1207, 0.1264], ["Zr", 0.5142, 0.0929, 0.4534], ["O", 0.2236, 0.2755, 0.8772]]}, "structure_after_r2scan": {"lattice_angstrom": [[10.786, 0.017, 0.148], [0.017, 11.024, 0.079], [0.148, 0.079, 11.132]], "sites_fractional": [["O", 0.4931, 0.6376, 0.734], ["O", 0.1725, 0.2733, 0.1078], ["O", 0.6903, 0.7078, 0.8554], ["O", 0.4923, 0.6785, 0.1193], ["Y", 0.0535, 0.1697, 0.5027], ["O", 0.6854, 0.2551, 0.102], ["O", 0.3603, 0.1477, 0.3778], ["Y", 0.6988, 0.652, 0.3897], ["Zr", 0.3912, 0.5777, 0.3269], ["O", 0.1173, 0.3321, 0.388], ["O", 0.9098, 0.8996, 0.7108], ["Y", 0.0593, 0.3752, 0.9747], ["O", 0.5676, 0.4882, 0.3573], ["O", 0.6176, 0.1897, 0.5821], ["O", 0.8662, 0.6169, 0.702], ["Y", 0.7549, 0.1162, 0.2456], ["O", 0.5102, 0.2958, 0.8925], ["O", 0.0806, 0.7235, 0.7325], ["Zr", 0.0435, 0.9004, 0.355], ["Zr", 0.9792, 0.6748, 0.5662], ["O", 0.4, 0.0873, 0.8778], ["O", 0.3152, 0.8041, 0.6943], ["Zr", 0.3598, 0.247, 0.9987], ["O", 0.6488, 0.4965, 0.0642], ["Zr", 0.5122, 0.8284, 0.7197], ["Zr", 0.9527, 0.3918, 0.3266], ["Zr", 0.1037, 0.9226, 0.6777], ["O", 0.2926, 0.6304, 0.4705], ["Y", 0.8933, 0.7465, 0.8464], ["O", 0.8578, 0.2988, 0.4653], ["O", 0.2203, 0.7656, 0.9598], ["O", 0.9285, 0.2413, 0.2334], ["O", 0.5717, 0.4318, 0.6255], ["Y", 0.8838, 0.0713, 0.8393], ["Zr", 0.2078, 0.4527, 0.5247], ["Zr", 0.6795, 0.5885, 0.686], ["Zr", 0.2401, 0.6497, 0.8133], ["O", 0.4045, 0.909, 0.1147], ["Zr", 0.5578, 0.1455, 0.7587], ["O", 0.3829, 0.1489, 0.1397], ["O", 0.0007, 0.4867, 0.1587], ["Zr", 0.3095, 0.013, 0.2467], ["Zr", 0.6764, 0.353, 0.4892], ["Zr", 0.5943, 0.3818, 0.208], ["Zr", 0.2325, 0.1651, 0.732], ["O", 0.0386, 0.5313, 0.48], ["O", 0.9246, 0.9976, 0.2131], ["O", 0.7844, 0.4721, 0.2748], ["O", 0.1054, 0.8143, 0.5177], ["O", 0.4617, 0.8132, 0.8974], ["O", 0.3825, 0.5332, 0.9072], ["O", 0.1246, 0.5535, 0.9255], ["O", 0.4619, 0.9472, 0.334], ["O", 0.6269, 0.4814, 0.8374], ["O", 0.8673, 0.7684, 0.4553], ["Zr", 0.3098, 0.9261, 0.9563], ["Y", 0.7728, 0.927, 0.5599], ["O", 0.4719, 0.959, 0.5808], ["O", 0.617, 0.2472, 0.3439], ["Zr", 0.7026, 0.3445, 0.9392], ["O", 0.6505, 0.7559, 0.5946], ["O", 0.883, 0.9161, 0.9621], ["O", 0.9467, 0.0057, 0.4778], ["O", 0.7358, 0.7111, 0.1969], ["O", 0.028, 0.1137, 0.7045], ["O", 0.1855, 0.9914, 0.8242], ["O", 0.1652, 0.2948, 0.6175], ["O", 0.3485, 0.4126, 0.4153], ["O", 0.921, 0.6898, 0.0324], ["O", 0.1871, 0.0056, 0.0832], ["O", 0.2265, 0.8596, 0.3199], ["O", 0.6888, 0.9454, 0.1549], ["O", 0.6859, 0.0143, 0.4056], ["O", 0.2761, 0.5038, 0.6913], ["O", 0.1307, 0.0818, 0.308], ["O", 0.428, 0.3759, 0.1439], ["Y", 0.2829, 0.2976, 0.2736], ["Zr", 0.5356, 0.634, 0.947], ["O", 0.5071, 0.727, 0.3604], ["O", 0.2525, 0.5563, 0.2211], ["O", 0.7566, 0.5229, 0.5221], ["Zr", 0.8555, 0.8484, 0.1271], ["O", 0.0045, 0.7774, 0.2271], ["Zr", 0.5446, 0.8316, 0.202], ["Zr", 0.8274, 0.5513, 0.1091], ["Zr", 0.4394, 0.4306, 0.7564], ["Y", 0.1281, 0.6543, 0.1091], ["O", 0.4034, 0.2458, 0.6916], ["O", 0.7277, 0.2052, 0.8226], ["O", 0.8616, 0.4351, 0.962], ["O", 0.2116, 0.0365, 0.5774], ["Y", 0.3283, 0.8263, 0.4883], ["O", 0.9696, 0.1806, 0.9792], ["O", 0.6396, 0.9786, 0.7447], ["Zr", 0.0506, 0.1242, 0.1315], ["Zr", 0.5168, 0.0855, 0.453], ["O", 0.2239, 0.2812, 0.8755]]}, "run_times": ["r²SCAN and HSE06 on the channel's crystal in our DFT code (4 atoms): 11 s on 16 vCPUs (Intel Xeon).", "melt, quench and vibrations of the glass with PET-MAD, 6 runs (97 atoms): 1,928 to 1,986 s each on 4 vCPUs (AMD EPYC).", "r²SCAN relaxation of the glass in our DFT code, 6 runs (97 atoms): 87 to 364 s each on 16 vCPUs (AMD EPYC, Intel Xeon).", "levels of the glass in our DFT code, once with HSE06 and twice with dielectric-dependent PBE0, 6 runs (97 atoms): 186 to 723 s each on 16 vCPUs (AMD EPYC, Intel Xeon).", "melt and quench of the insulator on the channel with PET-MAD, 10 runs (291 atoms): 1,089 to 2,167 s each on 16 vCPUs (AMD EPYC).", "r²SCAN relaxation of the stack in our DFT code, 10 runs (381 atoms): 472 to 1,121 s each on 16 vCPUs (Intel Xeon)."]}